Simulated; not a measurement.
{"formula": "Rb2ZnPH", "space_group": "P2_1/m", "property": "Bader charges", "method": {"name": "r²SCAN+rVV10, with Bader's analysis of the density", "program": "our DFT code", "known_error": "In our tests on over 100 crystals, our DFT code's and VASP's mean charges of an element differed by 0.01 e in the median, and by about 0.3 e at most, in perchlorates, where our DFT code's match a calculation with all the electrons."}, "notes": ["A Bader charge is not an oxidation state: in a salt it's usually smaller, and in an alloy it also counts how the atoms share the space.", "Our own script averages the atoms' charges, and gives any maximum of the density on a bond between two like atoms of a non-metal or metalloid to those atoms.", "The remaining notes are on the crystal's structure and ground state.", "The gap in r²SCAN+rVV10 is typically 20 to 30% too narrow, by our tests."], "values": {"mean_charges_e": {"Rb": 0.75, "Zn": 0.43, "P": -1.36, "H": -0.58}, "mean_basin_volumes_Å3": {"Rb": 30.1, "Zn": 18.6, "P": 39.3, "H": 13.9}}, "structure": {"cell": {"a": 7.071, "b": 4.059, "c": 9.776, "beta": 109.84}, "sites": [["Rb", "2e", 0.1852, 0.25, 0.4056], ["Rb", "2e", 0.2202, 0.25, 0.9509], ["Zn", "2e", 0.5332, 0.25, 0.7524], ["P", "2e", 0.6345, 0.25, 0.2851], ["H", "2e", 0.789, 0.25, 0.8216]], "relaxed_in": "r²SCAN+rVV10", "starting_structure": "a calculated one from the Alexandria database"}, "ground_state": {"method": "r²SCAN+rVV10", "program": "our DFT code", "energy_above_hull_meV_per_atom": 30, "magnetic_order": "none"}, "run_times": {"this_property": ["Our DFT code, r²SCAN+rVV10 single point with Bader charges (10 atoms, 144 k-points): 36 s on 4 vCPUs (Intel Xeon)."]}}